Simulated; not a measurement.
{"formula": "Ba4BiSbO", "space_group": "I4mm", "property": "refractive index and optical absorption", "method": {"name": "r²SCAN+rVV10 by independent particles, moved to HSE06's gap, without excitons, local fields, phonons or spin–orbit coupling", "program": "dft", "known_error": "In our tests on 54 crystals with direct gaps over 1.2 eV, it missed the refractive index measured below the gap by 3% on average, while Abbe numbers were about a quarter too high, and absorption near the edge was often only half the measured."}, "notes": ["If p, d or f levels of Bi and Sb form a band edge, spin–orbit coupling mixes them, which can shrink the spread between polarisations.", "The onsets share the error of HSE06's gap. In our tests on 56 compounds of Tl, Pb or Bi, HSE06 without spin–orbit coupling missed the measured gap by 0.5 eV on average, and was usually too wide.", "Coordinates of k are in the reciprocal axes of the conventional cell.", "The remaining notes are on the crystal's structure and ground state.", "The ground state's two gaps alone don't show whether spin–orbit coupling has inverted the bands.", "Without spin–orbit coupling, the gap in r²SCAN+rVV10 of a compound of Pb, Bi or Po can be far wider than the real one, as it is in PbTe and Bi₂Te₃.", "With spin–orbit coupling a gap in r²SCAN+rVV10 is usually too narrow, unless the bands are inverted, so it needn't be nearer the real one than the gap without."], "caution": "Some of these results are doubtful; see the notes after them.", "values": {"refractive_index_at_long_wavelengths": 2.9, "electronic_permittivity": 8.38, "refractive_index_at_589_nm": 3.53, "refractive_index_at_589_nm_by_polarisation": {"across c": 3.36, "along c": 3.84}, "birefringence_at_long_wavelengths": 0.055, "birefringence_at_589_nm": 0.479, "abbe_number": null, "onset_of_direct_absorption_at_1_per_μm_eV": 1.15, "onset_above_band_gap_eV": 0.03, "onset_of_direct_absorption_at_10_per_μm_eV": 2.03, "direct_absorption_at_589_nm_per_μm": 12, "efficiency_of_an_ideal_solar_cell_0.5_μm_thick_by_direct_absorption_percent": 31.8}, "structure": {"cell": {"a": 5.237, "c": 18.7}, "sites": [["Ba", "2a", 0, 0, 0], ["Ba", "2a", 0, 0, 0.3462], ["Ba", "4b", 0, 0.5, 0.1625], ["Bi", "2a", 0, 0, 0.8028], ["Sb", "2a", 0, 0, 0.5291], ["O", "2a", 0, 0, 0.1426]], "relaxed_in": "r²SCAN+rVV10", "starting_structure": "a calculated one from the Open Quantum Materials Database"}, "ground_state": {"method": "r²SCAN+rVV10", "program": "dft", "energy_above_hull_meV_per_atom": 0, "magnetic_order": "none"}, "notes_on_the_results": {"notes": ["Every transition is moved up by 0.23 eV, which makes the least direct gap 1.12 eV, as in HSE06. That is also its band gap.", "The transition across r²SCAN+rVV10's least direct gap, at the zone-boundary point k = (0, 0, 1), is allowed: its Kane energy 2|p|²/m is 2.96 eV, as a mean over polarisations (4.4 across c and 0.00 along c). That is summed over the 2 transitions within about 0.03 eV of the lowest.", "Some polarisation reaches 1 per μm at 1.13 eV, and at 1.74 eV all of them do, a spread of 0.61 eV. By axis, it is first reached at 1.13 eV across c and 1.74 eV along c.", "Up to 8 eV, the mean ε₂, smoothed, has a peak of 10 at 2.7 eV.", "Light of 589 nm lies above the direct gap, so the index there is the real part of a complex one, which we haven't tested and which can change fast with the wavelength. The mean index rises by 0.2835 from 656 to 486 nm, for an Abbe number of 8.9, which doesn't count, since the crystal absorbs at or near those wavelengths.", "Sunlight (AM1.5G) offers 43.7 mA/cm² above the band gap of 1.12 eV, of which a film 500 nm thick on a mirror, with no reflection at its front, absorbs 41.7. With only the radiative loss of a perfect absorber with that gap, a film's efficiency would be 31.8%.", "Spin–orbit coupling, which is left out, narrows the least direct gap by 0.42 eV, and may move the onsets by as much. A solar cell's efficiency could be far from this one.", "Spin–orbit coupling may invert these bands, which would make this spectrum's edge false.", "The remaining notes are on the crystal's structure and ground state.", "The crystal's relaxation moved far from the starting structure."]}, "run_times": {"this_property": ["HSE06 single point with band energies (7 atoms, 75 k-points, bands at 2 k-points): 37 s on 16 vCPUs (AMD EPYC).", "r²SCAN+rVV10 single point with independent-particle optics, 2 runs (7 atoms, 147 k-points): 42 s (1 k-point for the optics, 33 empty bands) and 4.2 min (64 empty bands) on 4 vCPUs (AMD EPYC).", "Together these used 30 vCPU-minutes."]}}